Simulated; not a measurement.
{"subject": "A step of wet etching: the Si–N bond of Si(NHSiH₃)₂F–NHSiH₃, attacked in water by H₂O₂, keeping its O–O bond, with 3 further water molecules", "context": "The cluster is a free molecule that stands for one site of silicon nitride, with no lattice to hold it. The etchant is met in peroxide baths. Clusters and etchants are crossed systematically, so this needn't be a workable etch, and one step's rate isn't a film's etch rate.", "cluster_smiles": "F[Si:1](N[SiH3])(N[SiH3])[NH:2][SiH3]", "etchant_smiles": "[OH:3]O", "numbered_atoms": "1 is the centre, 2 leaves it, and 3 or an atom like it attacks. Protons on N, O, S and halogens are free to move, so the names are of the starting forms.", "total_charge": 0, "method": {"search": "A learned potential (OrbMol-v2), with a correction for the solvent that we fitted to DFT, searched at random for the complexes, intermediates and saddles, with protons passing directly or by way of the other molecules. It kept only paths on which the named etchant breaks the named bond, though a water may bind the centre too, and which leave the cluster's other bonds whole. So an attack by another of the molecules, on another bond or on a capping group may be faster. Most of that search ran on a quicker network that we taught to copy the potential, which then refined the lowest. All structures are closed shells, so no path by way of radicals, or of the solid's own electrons and holes, was searched.", "structures_and_vibrations": "B3LYP-D4 in PySCF, in a C-PCM continuum of water with SMD's radii (but at least 2 Å for metals), then converged the lowest candidates, followed each saddle downhill to both its ends by relaxations in short steps, and gave the vibrations, by differences of its forces. Its basis is def2-SVP on H to F, and def2-TZVP on heavier atoms without the main groups' f functions, with diffuse functions on N, chalcogens and halogens. Every structure, vibration and energy here is from DFT or beyond. ", "energies": "Final energies are single points by PySCF, in the def2-TZVPD basis with density fitting, in SMD's continuum of water at 25 °C, with SMD18's radii for Br and I and at least 2 Å for each metal. Elements past Kr have def2's scalar-relativistic core potentials, and there is no other relativity, no spin–orbit coupling and no counterpoise correction. The second continuum is C-PCM, with 1.2 times the van der Waals radii (1.32 Å for H, and at least 2.4 Å for metals) and no surface tensions. The values in a vacuum are on the same structures. There most ions with two or more negative charges don't bind their last electrons, which only the basis holds in. CCSD(T) is a composite estimate of its basis limit in a vacuum, with ωB97M-V's solvation energy added: Hartree–Fock in quadruple zeta, MP2's correlation extrapolated from triple and quadruple zeta (both by PySCF), and Psi4's DLPNO-CCSD(T) less its local MP2 in triple zeta, with its normal cut-offs, but for a tight one on pairs and looser ones on triples. The bases are jun-cc-pV(n+d)Z for H, B to F and Al to Cl, cc-pwCVnZ for the d block, and aug-cc-pwCVnZ less its highest diffuse shell for the heavier p block, with core potentials from Cu on. The d block's outer cores and the heavier p block's d shells are correlated, and other cores are frozen. On 14 small reactions of ours, the local approximation was 0.014 eV (0.6% of their mean size) from canonical CCSD(T) on average, and at most 0.04 eV (3%), and bound every complex a little too weakly. ωB97M-V was repeated in def2-QZVPPD, as a check of the basis. Psi4 repeated ωB97M-V as a second code, with PCMSolver's IEF-PCM on the same spheres, in the median of five tilings. It began from PySCF's orbitals in a small basis, and took from PySCF SMD's surface tensions and any core potentials' integrals.", "charges_and_bond_orders": "Charges, Wiberg's bond orders (both in intrinsic atomic orbitals) and frontier levels are ωB97M-V's in SMD. Atoms are numbered by their lines in that point's own structure, and angles are in degrees.", "free_energies": "A free energy adds to each method's energy the zero-point and thermal terms of a rigid rotor and harmonic oscillator, with Grimme's free-rotor entropy for soft modes, at 1 mol/L. Each state is the lowest arrangement that was found for it, with no symmetry number or entropy of conformers, so values are for one bond. Changes of conformer and of hydrogen bonds, the moves of protons away from an intermediate's centre or within the reactants' and products' complexes, and a metal's uptake of water are all taken to be fast.", "barriers_and_rates": "The barrier is the largest rise in free energy along the path, from the separate reactants, their complex, or any intermediate that is reached before that rise's top. B3LYP-D4, with estimated thermal terms, judges which minima off the path are so reached. But where such a minimum seemed deep enough to raise the barrier, and its way in lay within about 30 kJ/mol of that top, ωB97M-V at 25 °C settles it for all methods. Every method's barrier is along the path that is lowest by ωB97M-V, which needn't be its own lowest. Rates are Eyring's, with no tunnelling or recrossing. The continuum is that of pure water at 25 °C at every temperature, which is a rough stand-in for a hot or concentrated bath, and its own entropy is counted in the energy. Bringing molecules together costs a gas's entropy here, so a barrier from the separate reactants probably grows too fast with temperature, by roughly 15 kJ/mol in 100 K, and these rates give no reliable activation energy."}, "known_errors": "These calculations missed their check against measurements, in every method. On 31 measured rates of molecules in water, ωB97M-V's barriers are 13 kJ/mol (17%) off on average, which is over a hundredfold in rate. It orders 49 of 53 clearly different pairs of molecules' rates rightly, but its differences are about as far off as the measured ones are large. Against 19 etch rates of Si, Ge and their compounds, each taken as one site's barrier, it's 27 kJ/mol (30%) off, and orders only 16 of 21 clear pairs rightly, so it doesn't predict selectivities. Its 22 activation energies are 30 kJ/mol (51%) too low on average. No molecule tested an oxidation, fluoride's attack on Si, or any bond of Si or Ge but Si–O, and nothing tested HfO₂, ZrO₂, a low-k film or any III–V compound but AlN. For Si–N bonds, ωB97M-V's barriers are 38 kJ/mol (40%) too low on average against six etch rates of silicon nitride, and they wrongly make it faster than silica in dilute HF. In our own tests, three new searches in place of the one, with an earlier and less thorough way of following them up, moved 102 barriers by 4 kJ/mol (6%) on average, 13 of them by over 10, and by at most 26. Converging and vibrating the structures again in a triple-zeta basis on every atom moved 21 smaller cases' barriers by 1.2 kJ/mol (1.4%) on average, and by at most 4. The forces leave out the grid's response. Adding it, on a finer grid, moved 34 structures' free energies by 0.3 kJ/mol on average (0.4% of a typical barrier), and by at most 3.", "separate_reactants": {"about": "The zero of every level is the cluster alone at 1 mol/L, and the etchant together with its waters at 1 mol/L, each in the continuum.", "cluster": {"centre": "Si2", "centre's_charge": 1.86, "centre's_neighbours": [{"atoms": "Si2–N7", "group": "NH(Si), which leaves", "length_ang": 1.703, "bond_order": 0.79, "charge": -1.2, "hydrogen_bonds_accepted": 0}, {"atoms": "Si2–F1", "group": "F", "length_ang": 1.627, "bond_order": 0.61, "charge": -0.59, "hydrogen_bonds_accepted": 0, "angle_from_the_leaving_atom": 109}, {"atoms": "Si2–N3", "group": "NH(Si)", "length_ang": 1.703, "bond_order": 0.79, "charge": -1.2, "hydrogen_bonds_accepted": 0, "angle_from_the_leaving_atom": 111}, {"atoms": "Si2–N5", "group": "NH(Si)", "length_ang": 1.704, "bond_order": 0.79, "charge": -1.2, "hydrogen_bonds_accepted": 0, "angle_from_the_leaving_atom": 110}], "highest_filled_eV": -10.02, "lowest_empty_eV": 0.86}, "etchant_with_its_waters": {"molecules": "H₂O₂ + 3 H₂O", "highest_filled_eV": -10.452}}, "mechanism": "associative: the centre takes a new group, and the bond breaks afterwards", "lowest_path_found": [{"point": "the reactants' complex", "molecules": "Si₄H₁₂N₃F + H₂O₂ + 3 H₂O", "free_energy_at_25_C_kJ_per_mol": {"ωB97M-V": 30.8, "PBE0-D3(BJ)": 26.0, "r²SCAN-D4": 25.9, "LC-ωPBE-D3(BJ)": 32.1, "ωB97M-V in C-PCM": 33.2}, "energy_without_thermal_terms_by_ωB97M-V_kJ_per_mol": -29.9, "centre": "Si2", "centre's_charge": 1.84, "centre's_neighbours": [{"atoms": "Si2–N7", "group": "NH(Si), which leaves", "length_ang": 1.704, "bond_order": 0.8, "charge": -1.19, "hydrogen_bonds_accepted": 0}, {"atoms": "Si2–F1", "group": "F", "length_ang": 1.631, "bond_order": 0.6, "charge": -0.57, "hydrogen_bonds_accepted": 1, "angle_from_the_leaving_atom": 107}, {"atoms": "Si2–N3", "group": "NH(Si)", "length_ang": 1.717, "bond_order": 0.77, "charge": -1.18, "hydrogen_bonds_accepted": 1, "angle_from_the_leaving_atom": 113}, {"atoms": "Si2–N5", "group": "NH(Si)", "length_ang": 1.695, "bond_order": 0.8, "charge": -1.21, "hydrogen_bonds_accepted": 0, "angle_from_the_leaving_atom": 111}]}, {"point": "saddle 1", "what": "Between the two ends of its descents, Si2–O9 forms and H29 moves from O9 to O11.", "unstable_mode_per_cm": "466i", "that_mode_mostly_changes": ["O11–H29", "O9–H29"], "free_energy_at_25_C_kJ_per_mol": {"ωB97M-V": 57.5, "PBE0-D3(BJ)": 58.6, "r²SCAN-D4": 42.4, "LC-ωPBE-D3(BJ)": 60.6, "ωB97M-V in C-PCM": 65.7}, "energy_without_thermal_terms_by_ωB97M-V_kJ_per_mol": -4.9, "note": "By ωB97M-V, with the thermal terms, it lies under a neighbouring minimum, and so is no barrier from that side.", "centre": "Si2", "centre's_charge": 1.77, "centre's_neighbours": [{"atoms": "Si2–N7", "group": "NH(Si), which leaves", "length_ang": 1.732, "bond_order": 0.75, "charge": -1.18, "hydrogen_bonds_accepted": 0}, {"atoms": "Si2–F1", "group": "F", "length_ang": 1.72, "bond_order": 0.46, "charge": -0.61, "hydrogen_bonds_accepted": 0, "angle_from_the_leaving_atom": 92}, {"atoms": "Si2–N3", "group": "NH(Si)", "length_ang": 1.755, "bond_order": 0.71, "charge": -1.16, "hydrogen_bonds_accepted": 1, "angle_from_the_leaving_atom": 119}, {"atoms": "Si2–N5", "group": "NH(Si)", "length_ang": 1.728, "bond_order": 0.76, "charge": -1.18, "hydrogen_bonds_accepted": 0, "angle_from_the_leaving_atom": 122}, {"atoms": "Si2–O9", "group": "OH(O)", "length_ang": 1.973, "bond_order": 0.36, "charge": -0.42, "hydrogen_bonds_accepted": 0, "angle_from_the_leaving_atom": 85}], "other_changing_bonds": [{"atoms": "O9–H29", "length_ang": 1.194, "bond_order": 0.43}, {"atoms": "O11–H29", "length_ang": 1.229, "bond_order": 0.41}]}, {"point": "intermediate 1", "what": "an adduct", "molecules": "Si₄H₁₃N₃O₂F⁻ + H₃O⁺ + 2 H₂O", "free_energy_at_25_C_kJ_per_mol": {"ωB97M-V": 70.9, "PBE0-D3(BJ)": 66.6, "r²SCAN-D4": 51.7, "LC-ωPBE-D3(BJ)": 71.8, "ωB97M-V in C-PCM": 80.4}, "energy_without_thermal_terms_by_ωB97M-V_kJ_per_mol": -5.4, "centre": "Si2", "centre's_charge": 1.76, "centre's_neighbours": [{"atoms": "Si2–N7", "group": "NH(Si), which leaves", "length_ang": 1.786, "bond_order": 0.67, "charge": -1.13, "hydrogen_bonds_accepted": 1}, {"atoms": "Si2–F1", "group": "F", "length_ang": 1.753, "bond_order": 0.42, "charge": -0.62, "hydrogen_bonds_accepted": 0, "angle_from_the_leaving_atom": 90}, {"atoms": "Si2–N3", "group": "NH(Si)", "length_ang": 1.734, "bond_order": 0.77, "charge": -1.17, "hydrogen_bonds_accepted": 0, "angle_from_the_leaving_atom": 119}, {"atoms": "Si2–N5", "group": "NH(Si)", "length_ang": 1.765, "bond_order": 0.7, "charge": -1.15, "hydrogen_bonds_accepted": 1, "angle_from_the_leaving_atom": 119}, {"atoms": "Si2–O9", "group": "O(O)", "length_ang": 1.832, "bond_order": 0.49, "charge": -0.54, "hydrogen_bonds_accepted": 1, "angle_from_the_leaving_atom": 92}]}, {"point": "saddle 2", "what": "Between the two ends of its descents, H32 moves from O13 to N3.", "unstable_mode_per_cm": "278i", "that_mode_mostly_changes": ["N3–H32", "O13–H32"], "free_energy_at_25_C_kJ_per_mol": {"ωB97M-V": 60.5, "PBE0-D3(BJ)": 58.1, "r²SCAN-D4": 44.0, "LC-ωPBE-D3(BJ)": 61.6, "ωB97M-V in C-PCM": 68.6}, "energy_without_thermal_terms_by_ωB97M-V_kJ_per_mol": -5.2, "note": "By ωB97M-V, with the thermal terms, it lies under a neighbouring minimum, and so is no barrier from that side.", "centre": "Si2", "centre's_charge": 1.77, "centre's_neighbours": [{"atoms": "Si2–N7", "group": "NH(Si), which leaves", "length_ang": 1.737, "bond_order": 0.75, "charge": -1.18, "hydrogen_bonds_accepted": 0}, {"atoms": "Si2–F1", "group": "F", "length_ang": 1.758, "bond_order": 0.42, "charge": -0.62, "hydrogen_bonds_accepted": 0, "angle_from_the_leaving_atom": 89}, {"atoms": "Si2–N3", "group": "NH(Si)", "length_ang": 1.801, "bond_order": 0.62, "charge": -1.11, "hydrogen_bonds_accepted": 1, "angle_from_the_leaving_atom": 118}, {"atoms": "Si2–N5", "group": "NH(Si)", "length_ang": 1.734, "bond_order": 0.76, "charge": -1.17, "hydrogen_bonds_accepted": 0, "angle_from_the_leaving_atom": 124}, {"atoms": "Si2–O9", "group": "O(O)", "length_ang": 1.831, "bond_order": 0.49, "charge": -0.54, "hydrogen_bonds_accepted": 1, "angle_from_the_leaving_atom": 87}], "other_changing_bonds": [{"atoms": "N3–H32", "length_ang": 1.451, "bond_order": 0.29}, {"atoms": "O13–H32", "length_ang": 1.112, "bond_order": 0.54}]}, {"point": "intermediate 2", "what": "an adduct", "molecules": "Si₄H₁₄N₃O₂F + 3 H₂O", "free_energy_at_25_C_kJ_per_mol": {"ωB97M-V": 28.7, "PBE0-D3(BJ)": 33.7, "r²SCAN-D4": 21.1, "LC-ωPBE-D3(BJ)": 33.0, "ωB97M-V in C-PCM": 32.7}, "energy_without_thermal_terms_by_ωB97M-V_kJ_per_mol": -45.7, "note": "It's the same molecule as intermediate 3, but for its conformer and any protons away from the centre, with a like group named as the one that leaves. So no saddle need be crossed between them.", "centre": "Si2", "centre's_charge": 1.78, "centre's_neighbours": [{"atoms": "Si2–N7", "group": "NH(Si), which leaves", "length_ang": 1.724, "bond_order": 0.78, "charge": -1.17, "hydrogen_bonds_accepted": 0}, {"atoms": "Si2–F1", "group": "F", "length_ang": 1.746, "bond_order": 0.43, "charge": -0.61, "hydrogen_bonds_accepted": 0, "angle_from_the_leaving_atom": 89}, {"atoms": "Si2–N3", "group": "NH₂(Si)", "length_ang": 1.882, "bond_order": 0.51, "charge": -0.95, "hydrogen_bonds_accepted": 0, "angle_from_the_leaving_atom": 117}, {"atoms": "Si2–N5", "group": "NH(Si)", "length_ang": 1.721, "bond_order": 0.79, "charge": -1.17, "hydrogen_bonds_accepted": 0, "angle_from_the_leaving_atom": 129}, {"atoms": "Si2–O9", "group": "O(O)", "length_ang": 1.794, "bond_order": 0.53, "charge": -0.55, "hydrogen_bonds_accepted": 1, "angle_from_the_leaving_atom": 88}]}, {"point": "intermediate 3", "what": "an adduct", "molecules": "Si₄H₁₄N₃O₂F + 3 H₂O", "free_energy_at_25_C_kJ_per_mol": {"ωB97M-V": 27.0, "PBE0-D3(BJ)": 30.9, "r²SCAN-D4": 19.9, "LC-ωPBE-D3(BJ)": 30.4, "ωB97M-V in C-PCM": 26.7}, "energy_without_thermal_terms_by_ωB97M-V_kJ_per_mol": -44.2, "note": "It's the same molecule as intermediate 2, but for its conformer and any protons away from the centre, with a like group named as the one that leaves. So no saddle need be crossed between them.", "centre": "Si2", "centre's_charge": 1.78, "centre's_neighbours": [{"atoms": "Si2–N7", "group": "NH₂(Si), which leaves", "length_ang": 1.888, "bond_order": 0.49, "charge": -0.94, "hydrogen_bonds_accepted": 0}, {"atoms": "Si2–F1", "group": "F", "length_ang": 1.734, "bond_order": 0.45, "charge": -0.63, "hydrogen_bonds_accepted": 0, "angle_from_the_leaving_atom": 87}, {"atoms": "Si2–N3", "group": "NH(Si)", "length_ang": 1.725, "bond_order": 0.77, "charge": -1.17, "hydrogen_bonds_accepted": 0, "angle_from_the_leaving_atom": 116}, {"atoms": "Si2–N5", "group": "NH(Si)", "length_ang": 1.717, "bond_order": 0.81, "charge": -1.17, "hydrogen_bonds_accepted": 0, "angle_from_the_leaving_atom": 114}, {"atoms": "Si2–O10", "group": "O(O)", "length_ang": 1.796, "bond_order": 0.52, "charge": -0.54, "hydrogen_bonds_accepted": 1, "angle_from_the_leaving_atom": 88}]}, {"point": "saddle 3", "what": "Between the two ends of its descents, Si2–N7 breaks.", "unstable_mode_per_cm": "103i", "that_mode_mostly_changes": ["Si2–N7"], "free_energy_at_25_C_kJ_per_mol": {"ωB97M-V": 40.2, "PBE0-D3(BJ)": 45.5, "r²SCAN-D4": 34.8, "LC-ωPBE-D3(BJ)": 47.2, "ωB97M-V in C-PCM": 45.0}, "energy_without_thermal_terms_by_ωB97M-V_kJ_per_mol": -21.8, "centre": "Si2", "centre's_charge": 1.83, "centre's_neighbours": [{"atoms": "Si2–N7", "group": "NH₂(Si), which leaves", "length_ang": 2.55, "bond_order": 0.17, "charge": -0.99, "hydrogen_bonds_accepted": 0}, {"atoms": "Si2–F1", "group": "F", "length_ang": 1.62, "bond_order": 0.62, "charge": -0.58, "hydrogen_bonds_accepted": 0, "angle_from_the_leaving_atom": 76}, {"atoms": "Si2–N3", "group": "NH(Si)", "length_ang": 1.723, "bond_order": 0.77, "charge": -1.16, "hydrogen_bonds_accepted": 1, "angle_from_the_leaving_atom": 82}, {"atoms": "Si2–N5", "group": "NH(Si)", "length_ang": 1.702, "bond_order": 0.81, "charge": -1.18, "hydrogen_bonds_accepted": 0, "angle_from_the_leaving_atom": 83}, {"atoms": "Si2–O10", "group": "O(O)", "length_ang": 1.703, "bond_order": 0.62, "charge": -0.56, "hydrogen_bonds_accepted": 0, "angle_from_the_leaving_atom": 173}]}, {"point": "the products' complex", "molecules": "Si₃H₁₁N₂O₃F + SiH₅N + 2 H₂O", "free_energy_at_25_C_kJ_per_mol": {"ωB97M-V": -1.3, "PBE0-D3(BJ)": 3.5, "r²SCAN-D4": -9.6, "LC-ωPBE-D3(BJ)": 2.9, "ωB97M-V in C-PCM": -1.2}, "energy_without_thermal_terms_by_ωB97M-V_kJ_per_mol": -68.7, "centre": "Si2", "centre's_charge": 1.82, "centre's_neighbours": [{"atoms": "Si2–N7", "group": "NH₂(Si), which leaves", "length_ang": 3.941, "bond_order": 0, "charge": -1.0, "hydrogen_bonds_accepted": 1}, {"atoms": "Si2–F1", "group": "F", "length_ang": 1.721, "bond_order": 0.48, "charge": -0.6, "hydrogen_bonds_accepted": 0}, {"atoms": "Si2–N3", "group": "NH₂(Si)", "length_ang": 1.958, "bond_order": 0.44, "charge": -0.94, "hydrogen_bonds_accepted": 0}, {"atoms": "Si2–N5", "group": "NH(Si)", "length_ang": 1.713, "bond_order": 0.79, "charge": -1.19, "hydrogen_bonds_accepted": 0}, {"atoms": "Si2–O10", "group": "O(O)", "length_ang": 1.723, "bond_order": 0.61, "charge": -0.53, "hydrogen_bonds_accepted": 1}, {"atoms": "Si2–O12", "group": "OH", "length_ang": 1.667, "bond_order": 0.72, "charge": -0.91, "hydrogen_bonds_accepted": 0}]}], "barrier": {"at_25_C_kJ_per_mol": {"ωB97M-V": 70.9, "PBE0-D3(BJ)": 66.6, "r²SCAN-D4": 51.7, "LC-ωPBE-D3(BJ)": 71.8, "ωB97M-V in C-PCM": 80.4}, "range_over_the_methods_kJ_per_mol": 28.7, "that_range_as_percent_of_ωB97M-V's_barrier": 41, "by_ωB97M-V_it_runs": "from the separate reactants to intermediate 1", "its_parts_by_ωB97M-V_kJ_per_mol": {"energy_in_a_vacuum": -44.7, "the_continuum": 39.4, "zero_point_energy": 13.2, "thermal_enthalpy": -6.5, "minus_T_times_entropy": 69.4}, "the_same_rise_by_the_structures'_B3LYP-D4_kJ_per_mol": 74.6, "the_same_rise_in_repeats_kJ_per_mol": {"ωB97M-V/def2-QZVPPD": 76.3, "ωB97M-V by Psi4": 72.0}}, "rates": [{"celsius": 25, "barrier_by_ωB97M-V_kJ_per_mol": 70.9, "log10_of_the_rate_per_second_with_1_mol_per_L_of_etchant": {"ωB97M-V": 0.4, "PBE0-D3(BJ)": 1.1, "r²SCAN-D4": 3.7, "LC-ωPBE-D3(BJ)": 0.2, "ωB97M-V in C-PCM": -1.3}, "log10_of_the_dilute_rate_constant_from_the_separate_reactants_by_ωB97M-V_L_per_mol_s": 0.4}, {"celsius": 80, "barrier_by_ωB97M-V_kJ_per_mol": 83.4, "log10_of_the_rate_per_second_with_1_mol_per_L_of_etchant": {"ωB97M-V": 0.5, "PBE0-D3(BJ)": 1.2, "r²SCAN-D4": 3.4, "LC-ωPBE-D3(BJ)": 0.4, "ωB97M-V in C-PCM": -0.9}}], "net_reaction": {"about": "That bond's reaction with the neutral reagent, between separate molecules in the continuum with no explicit water, each at 1 mol/L but for water, which is pure. Against eight measured equilibria, ωB97M-V's net reactions are 28 kJ/mol (109%) too favourable for the four in which HF replaces a borate's OH, and 6 (47%) off on average for the rest.", "smiles": "F[Si](N[SiH3])(N[SiH3])N[SiH3] + OO >> N[SiH3] + OO[Si](F)(N[SiH3])N[SiH3]", "free_energy_at_25_C_kJ_per_mol": {"ωB97M-V": -10.2, "PBE0-D3(BJ)": -4.7, "r²SCAN-D4": -15.8, "LC-ωPBE-D3(BJ)": -0.8, "CCSD(T)": -10.8, "ωB97M-V in C-PCM": -14.1}, "energy_without_thermal_terms_by_ωB97M-V_kJ_per_mol": -5.3}, "other_saddles_or_held_points": {"about": "These are the structures' own B3LYP-D4 energies, with no thermal terms, above the reactants' complex. None is on the paths above.", "list": [{"between": ["the reactants' complex", "intermediate 2"], "is_a_saddle": true, "energy_kJ_per_mol": 48.4, "changing_bonds_ang": ["Si–O 1.85", "N–H 1.68", "O–H 1.56", "O–H 1.22", "O–H 1.02", "O–H 1.20", "O–H 1.03"]}, {"between": ["intermediate 3", "intermediate 1"], "is_a_saddle": true, "energy_kJ_per_mol": 49.1, "changing_bonds_ang": ["N–H 1.69", "O–H 1.03", "O–H 1.21", "O–H 1.21"]}]}, "starts_in_the_search": 7131, "series": ["SiF–NHSiH₃, with F or NHSiH₃ on the centre, in which what changes is the number of NHSiH₃ groups on the centre", "Si(NHSiH₃)₂F–NHSiH₃ with each etchant"], "structures_ang": {"the separate cluster": ["F 2.335 0.497 1.567", "Si 1.005 0.212 0.675", "N 0.763 -1.472 0.594", "Si -0.725 -2.318 0.884", "N 1.253 0.856 -0.883", "Si 0.947 0.055 -2.392", "N -0.323 0.971 1.425", "Si -1.495 1.994 0.653", "H 1.566 -2.056 0.354", "H -1.124 -2.294 2.315", "H -0.524 -3.727 0.468", "H -1.836 -1.725 0.099", "H 1.613 1.810 -0.951", "H 1.922 -1.033 -2.667", "H 1.054 1.072 -3.465", "H -0.410 -0.544 -2.410", "H -0.460 0.817 2.426", "H -0.924 3.302 0.241", "H -2.584 2.236 1.629", "H -2.053 1.347 -0.560"], "the reactants' complex": ["F -0.752 -2.134 0.463", "Si -1.131 -0.547 0.489", "N -1.073 0.005 -1.136", "Si -0.724 1.674 -1.547", "N 0.023 0.286 1.410", "Si -0.277 1.305 2.780", "N -2.682 -0.430 1.185", "Si -4.080 0.487 0.721", "O 2.919 0.322 0.755", "O 3.617 -0.900 1.069", "O 1.282 -1.291 -2.313", "O 2.050 -2.744 -0.090", "O 3.315 0.511 -1.895", "H -1.729 -0.449 -1.779", "H -1.488 2.627 -0.703", "H -1.104 1.860 -2.966", "H 0.719 1.950 -1.370", "H 1.013 0.215 1.131", "H -0.838 0.551 3.931", "H -1.235 2.393 2.457", "H 1.020 1.900 3.181", "H -2.795 -0.952 2.059", "H -4.279 1.682 1.583", "H -3.902 0.936 -0.678", "H -5.297 -0.356 0.830", "H 0.447 -0.893 -1.972", "H 3.015 -1.604 0.691", "H 2.625 -0.140 -2.166", "H 1.056 -1.696 -3.164", "H 1.819 -2.311 -0.946", "H 1.194 -2.813 0.365", "H 4.158 0.109 -2.156", "H 3.113 0.448 -0.218"], "saddle 1": ["F -1.887 -1.258 0.414", "Si -0.524 -0.553 -0.362", "N 0.322 -0.397 1.168", "Si -0.107 -1.269 2.608", "N -0.259 -1.953 -1.341", "Si -1.214 -3.388 -1.365", "N -1.465 0.785 -0.931", "Si -3.095 1.141 -0.493", "O 0.974 0.360 -1.264", "O 2.239 -0.309 -1.120", "O 1.484 2.593 -0.476", "O 3.936 1.675 0.111", "O 0.101 2.403 1.789", "H 1.324 -0.218 1.095", "H -0.270 -2.733 2.409", "H -1.357 -0.745 3.210", "H 0.998 -1.065 3.582", "H 0.518 -1.935 -1.996", "H -1.229 -4.113 -0.068", "H -0.617 -4.293 -2.384", "H -2.631 -3.149 -1.747", "H -1.041 1.447 -1.578", "H -3.280 1.283 0.975", "H -3.443 2.441 -1.126", "H -4.079 0.132 -0.965", "H 0.972 2.672 0.382", "H 2.482 -0.490 -2.046", "H 2.439 2.487 -0.217", "H 1.201 1.474 -0.897", "H 4.693 1.953 -0.428", "H 3.593 0.868 -0.323", "H 0.034 1.425 1.647", "H -0.810 2.731 1.737"], "intermediate 1": ["F -0.770 0.908 1.362", "Si -0.658 -0.063 -0.093", "N -2.387 -0.055 -0.220", "Si -3.519 0.776 0.779", "N 0.209 -1.283 0.842", "Si -0.213 -1.653 2.492", "N 0.271 1.243 -0.882", "Si 0.347 2.865 -0.228", "O -0.442 -1.169 -1.538", "O -0.856 -0.550 -2.781", "O 2.907 -0.447 1.234", "O 2.034 -1.806 -2.346", "O 2.751 0.367 -1.189", "H -2.797 -0.617 -0.964", "H -3.337 2.250 0.784", "H -4.873 0.492 0.228", "H -3.518 0.333 2.198", "H 0.458 -2.119 0.310", "H 0.302 -3.018 2.776", "H -1.674 -1.647 2.750", "H 0.428 -0.713 3.444", "H 0.089 1.248 -1.890", "H -0.972 3.467 0.080", "H 0.993 3.709 -1.269", "H 1.199 2.894 0.982", "H 2.592 -0.514 -1.693", "H -1.682 -1.023 -2.987", "H 2.939 0.279 1.877", "H 1.948 -0.708 1.174", "H 2.369 -2.598 -1.899", "H 1.095 -1.695 -2.029", "H 1.780 0.760 -1.071", "H 2.986 0.088 -0.233"], "saddle 2": ["F -0.952 -1.476 0.501", "Si 0.085 -0.629 -0.638", "N 1.224 -0.280 0.713", "Si 1.181 -1.208 2.207", "N 0.313 -2.106 -1.518", "Si -0.426 -3.632 -1.212", "N -1.209 0.491 -0.932", "Si -2.798 0.417 -0.279", "O 1.083 0.371 -1.804", "O 2.479 -0.011 -1.833", "O 1.174 2.997 -1.209", "O -1.298 2.680 2.407", "O 1.015 2.213 1.262", "H 2.182 -0.217 0.352", "H 1.157 -2.674 1.999", "H 0.027 -0.791 3.033", "H 2.428 -0.871 2.944", "H 0.869 -2.055 -2.368", "H -0.043 -4.234 0.091", "H 0.031 -4.558 -2.285", "H -1.913 -3.601 -1.259", "H -1.041 1.251 -1.589", "H -2.843 0.575 1.203", "H -3.565 1.553 -0.859", "H -3.534 -0.834 -0.595", "H 1.071 2.651 0.347", "H 2.562 -0.448 -2.698", "H 1.179 2.054 -1.531", "H 2.037 3.363 -1.453", "H -1.925 1.971 2.181", "H -1.729 3.496 2.103", "H 1.067 1.122 1.054", "H 0.112 2.419 1.664"], "intermediate 2": ["F -1.867 -1.062 0.152", "Si -0.410 -0.485 -0.617", "N 0.371 -0.500 1.095", "Si -0.337 -1.545 2.392", "N -0.268 -1.969 -1.477", "Si -1.418 -3.255 -1.567", "N -1.241 0.954 -1.078", "Si -2.856 1.404 -0.661", "O 1.098 0.235 -1.271", "O 2.249 -0.628 -1.078", "O 1.788 2.698 -0.318", "O 3.971 1.090 0.153", "O 0.352 2.211 1.968", "H 1.370 -0.717 0.969", "H -0.547 -2.900 1.856", "H -1.571 -0.906 2.879", "H 0.679 -1.574 3.469", "H 0.548 -2.067 -2.078", "H -2.757 -2.811 -2.036", "H -1.616 -3.969 -0.280", "H -0.893 -4.236 -2.554", "H -0.718 1.647 -1.609", "H -3.078 1.495 0.806", "H -3.085 2.756 -1.238", "H -3.890 0.494 -1.215", "H 0.811 2.556 1.166", "H 4.059 0.907 1.102", "H 1.712 3.425 -0.955", "H 1.486 1.880 -0.788", "H 3.349 1.850 0.094", "H 2.898 -0.023 -0.625", "H 0.363 0.494 1.437", "H -0.554 2.551 1.907"], "intermediate 3": ["F -0.752 -0.183 -2.360", "Si -0.023 -0.228 -0.787", "N -1.128 -1.466 -0.315", "Si -2.514 -2.015 -1.192", "N -0.157 1.479 -0.657", "Si -0.802 2.569 -1.832", "N 1.545 -0.823 -1.654", "Si 1.691 -2.628 -1.842", "O 2.107 0.188 0.871", "O 0.824 -0.471 0.778", "O 1.277 2.526 1.898", "O -0.334 1.844 3.971", "O -0.225 -0.778 3.253", "H -1.007 -1.874 0.610", "H -2.174 -2.721 -2.454", "H -3.461 -0.922 -1.530", "H -3.224 -2.979 -0.309", "H 0.199 1.918 0.193", "H -2.235 2.327 -2.140", "H -0.062 2.551 -3.121", "H -0.686 3.938 -1.262", "H 2.340 -0.462 -1.102", "H 2.986 -2.876 -2.508", "H 0.559 -3.062 -2.678", "H 1.659 -3.202 -0.486", "H 1.873 1.069 1.279", "H 0.708 2.357 2.694", "H 1.958 3.154 2.184", "H 1.616 -0.374 -2.576", "H -1.234 2.180 3.842", "H -0.386 0.876 3.756", "H 0.141 -0.691 2.336", "H -1.078 -1.223 3.142"], "saddle 3": ["F -0.133 1.285 1.098", "Si 0.533 0.030 0.320", "N -0.345 -0.532 -1.052", "Si -1.150 -2.082 -1.200", "N 2.229 -0.020 0.440", "Si 3.214 -1.395 0.838", "N 0.993 2.011 -1.219", "Si 2.026 1.779 -2.619", "O 0.313 -1.043 2.713", "O 0.037 -1.265 1.309", "O -2.068 -0.139 3.491", "O -2.711 1.234 -0.946", "O -3.705 -0.012 1.316", "H -0.012 -0.193 -1.955", "H -2.322 -2.158 -0.299", "H -1.613 -2.162 -2.608", "H -0.261 -3.239 -0.931", "H 2.753 0.822 0.210", "H 3.324 -1.641 2.299", "H 4.575 -1.132 0.309", "H 2.665 -2.620 0.210", "H 1.350 2.704 -0.555", "H 2.060 2.950 -3.532", "H 1.499 0.609 -3.363", "H 3.393 1.506 -2.123", "H -0.572 -0.698 3.036", "H -3.357 0.471 0.527", "H -2.648 -0.053 2.690", "H -2.003 0.757 3.853", "H -2.415 2.144 -0.785", "H -1.882 0.715 -1.042", "H 0.037 2.297 -1.446", "H -3.804 -0.928 1.013"], "the products' complex": ["F -0.960 1.398 2.414", "Si 0.291 1.152 1.258", "N 1.799 0.697 0.095", "Si 3.210 -0.157 0.840", "N -0.775 1.427 -0.054", "Si -2.432 1.913 0.029", "N -0.490 -2.404 -0.248", "Si -2.173 -2.164 -0.631", "O -0.171 -0.954 2.968", "O 0.570 -0.446 1.838", "O 0.019 1.178 -3.046", "O 1.243 2.367 1.889", "O 1.120 -1.138 -2.082", "H 0.548 -1.715 -1.494", "H 4.393 0.208 0.026", "H 3.393 0.299 2.228", "H 2.959 -1.606 0.745", "H -0.418 1.344 -1.011", "H -2.910 2.071 -1.369", "H -3.302 0.917 0.704", "H -2.620 3.211 0.730", "H -0.796 -0.224 3.166", "H -3.049 -2.045 0.564", "H -2.326 -0.929 -1.435", "H -2.607 -3.333 -1.434", "H -0.220 -3.376 -0.085", "H 1.821 -1.706 -2.434", "H 0.835 2.874 2.605", "H 2.110 1.581 -0.326", "H 0.397 0.299 -2.812", "H -0.111 -1.833 0.515", "H -0.841 0.981 -3.445", "H 1.493 0.113 -0.710"]}, "run_times": ["search by a learned potential (OrbMol-v2) plus a model of solvation (33 atoms): 1,174 s on 32 vCPUs (AMD EPYC).", "convergence of saddles, with the descents to their ends, by B3LYP-D4 in C-PCM water, in PySCF, 5 runs (33 atoms): 789 to 1,453 s each on 16 vCPUs (AMD EPYC, Intel Xeon).", "relaxation of the lowest candidates by B3LYP-D4 in C-PCM water, in PySCF, 5 runs (33 atoms): 539 to 1,006 s each on 16 vCPUs (AMD EPYC, Intel Xeon).", "vibrations by B3LYP-D4 in C-PCM water, in PySCF, 8 runs (33 atoms): 955 to 1,333 s each on 32 vCPUs (AMD EPYC, Intel Xeon).", "def2-TZVPD single points in PySCF, in four functionals in SMD water, and in ωB97M-V also in C-PCM and a vacuum, 9 runs (33 atoms): 771 to 1,156 s each on 8 vCPUs (AMD EPYC, Intel Xeon).", "search by a learned potential (OrbMol-v2) plus a model of solvation, 3 runs (13 to 20 atoms): 121 to 217 s each on 16 vCPUs (AMD EPYC, Intel Xeon).", "relaxation of the lowest candidates by B3LYP-D4 in C-PCM water, in PySCF, 2 runs (17 to 20 atoms): 182 to 279 s each on 8 vCPUs (AMD EPYC, Intel Xeon).", "vibrations by B3LYP-D4 in C-PCM water, in PySCF, 2 runs (17 to 20 atoms): 254 to 279 s each on 16 vCPUs (AMD EPYC).", "relaxation of the lowest candidates by B3LYP-D4 in C-PCM water, in PySCF, 3 runs (4 to 13 atoms): 19 to 130 s each on 4 vCPUs (AMD EPYC).", "vibrations by B3LYP-D4 in C-PCM water, in PySCF, 3 runs (4 to 13 atoms): 13 to 184 s each on 4 vCPUs (AMD EPYC, Intel Xeon).", "search by a learned potential (OrbMol-v2) plus a model of solvation, 2 runs (4 to 7 atoms): 22 to 60 s each on 4 vCPUs (AMD EPYC).", "ωB97M-V/def2-QZVPPD single point in SMD water, in PySCF, 8 runs (33 atoms): 246 to 388 s each on 32 vCPUs (AMD EPYC, Intel Xeon).", "def2-TZVPD single points in PySCF, in four functionals in SMD water, and in ωB97M-V also in C-PCM and a vacuum, 5 runs (4 to 20 atoms): 22 to 386 s each on 4 vCPUs (AMD EPYC, Intel Xeon).", "ωB97M-V/def2-QZVPPD single point in SMD water, in PySCF (20 atoms): 160 s on 8 vCPUs (Intel Xeon).", "ωB97M-V/def2-QZVPPD single point in SMD water, in PySCF (13 atoms): 65 s on 4 vCPUs (AMD EPYC)."]}